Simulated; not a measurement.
{"formula": "CrUOSe2", "space_group": "C2/m", "property": "magnetic ground state among collinear orders", "method": {"name": "r²SCAN", "program": "dft", "known_error": "On compounds of Ce, Yb and the actinides in our tests, it told rightly whether a magnet has a net moment or is an antiferromagnet in 29 of 41, and gave moments to 30 of 43 that have no magnetic order. Its competing phases and elements may have used any of our builds. Put on one zero, their energies agreed within 0.13 meV per atom in nine of ten, but about one magnetic run in fifty ended in another state."}, "notes": ["The moments are spins alone, and a site's is that within a sphere whose radius is about 0.4 of its atom's shortest bond.", "A label such as Cr1 counts that element's sites, in the structure's order.", "The values with spin–orbit coupling rest on a further run, with no atom moved and the spins started along c. All the others leave it out. A small change in an actinide's spin doesn't show that the coupling matters little.", "The polarisation is averaged over about 0.1 eV.", "A partly filled 5f shell has several states in r²SCAN, and a calculation can end in one that is up to 0.1 eV per atom above the lowest, with another gap and another ranking of the magnetic orders.", "The moments on uranium are the spins alone, without the orbital moment, which opposes the spin and is usually as large or larger. The real moments on uranium, and their order, may be quite different, or they may vanish.", "Without a U, r²SCAN can turn an insulating sulfide or selenide with moments into a metal, as r²SCAN did GaV₄S₈ in our tests, though most such metals had no gap in HSE06 either.", "r²SCAN can give a metal moments that are too large, or that the real one lacks, and can choose the wrong order.", "r²SCAN puts the magnetic metals Cr, Fe and Co too low in energy beside many of their compounds, so this crystal's energy above the hull may be too high."], "caution": "Some of these results are doubtful; see the notes after them.", "values": {"magnetic_order": "ferromagnetic", "kind_of_order_is_decided_in_this_method": true, "net_moment_μB_per_formula_unit": 6.0, "magnetisation_T": 0.76, "site_moments_μB": {"Cr1": 3.1, "Cr2": 2.81, "U": 2.19, "Se1": -0.08, "Se2": -0.1}, "spin_polarisation_at_fermi_level_percent": 100, "whole_band_gap_of_the_insulating_spin_eV": 0.78, "with_spin_orbit": {"sizes_of_spin_moments_μB": {"Cr": {"from": 2.84, "to": 3.11}, "U": 2.06}, "net_spin_moment_μB_per_formula_unit": 5.89}, "without_it_on_the_same_k_points": {"sizes_of_spin_moments_μB": {"Cr": {"from": 2.82, "to": 3.1}, "U": 2.19}, "net_spin_moment_μB_per_formula_unit": 6.0}, "list_of_orders": [{"order": "parallel spins", "energy_meV_per_magnetic_atom": 0}, {"order": "spins opposed in none of the Cr2–U pairs at 3.49 Å, all of the Cr1–U pairs at 3.60 Å, all of the Cr2–U pairs at 3.69 Å, all of the Cr1–U pairs at 5.26 Å and all of the U–U pairs at 6.07 Å", "energy_meV_per_magnetic_atom": 7.0}, {"order": "spins opposed in none of the Cr2–U pairs at 3.49 Å, none of the Cr1–U pairs at 3.60 Å, half of the Cr2–U pairs at 3.69 Å, none of the Cr1–U pairs at 5.26 Å and half of the U–U pairs at 6.07 Å", "energy_meV_per_magnetic_atom": 17.6}, {"order": "Cr opposed to U (spins opposed in all of the Cr2–U pairs at 3.49 Å, all of the Cr1–U pairs at 3.60 Å, all of the Cr2–U pairs at 3.69 Å, all of the Cr1–U pairs at 5.26 Å and none of the U–U pairs at 6.07 Å)", "energy_meV_per_magnetic_atom": 31}]}, "structure": {"cell": {"a": 11.521, "b": 3.829, "c": 8.345, "beta": 91.51}, "sites": [["Cr", "2a", 0, 0, 0], ["Cr", "2d", 0, 0.5, 0.5], ["U", "4i", 0.2296, 0, 0.3019], ["O", "4i", 0.331, 0, 0.5589], ["Se", "4i", 0.0515, 0, 0.7035], ["Se", "4i", 0.3565, 0, 0.9624]], "relaxed_in": "r²SCAN", "starting_structure": "a guess, made by putting other elements into another crystal's structure, and relaxing or resizing it with learned potentials"}, "ground_state": {"method": "r²SCAN", "program": "dft", "energy_above_hull_meV_per_atom": 21}, "notes_on_the_results": {"notes": ["By their coarse meshes of k-points, the list's energies can be several meV off.", "The pairs that Se bridges at over 140° are U–Se–U at 6.07 Å (143°).", "This is the lowest state found from 13 collinear starts. The list's distances and energies, per Cr or U atom, are from rougher runs with fewer k-points, on the structure relaxed from parallel spins. With the two compared states relaxed and with the full k-points, the best other state lies 5.4 meV per Cr or U atom higher. The list leaves out further states, from +28 up.", "It is a half-metal, with its gap in the minority spin. r²SCAN puts the filled 5f levels of uranium too high and the empty ones too low, which can close a gap, and then makes its magnetic order and spin polarisation unreliable."]}}